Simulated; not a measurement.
{"film": "amorphous Ga₂O₃", "defect": "one H in an oxygen vacancy", "method": "Plane-wave PAW DFT in VASP 6.6.1, with the potentials In_d, Ga_d_GW, Zn, O and H, at 450 eV, in a periodic amorphous cell of about 72 metal atoms, made self-consistent at the one k-point (¼, ¼, ¼). Each run begins with a rough one in PBEsol, which in a charged cell gives a BRMIX warning, as it starts from neutral atoms. Every run is a single point at a structure that r²SCAN relaxed in our DFT code, in a cell that a learned potential had quenched. A defect's structure is a minimum from a search about one site. It needn't be the lowest there, nor its charge the stable one. The cell has one defect for about 100 O, and a uniform background cancels any charge. Its O are matched to the perfect film's by the least movement, which also names any vacant site, and a distance from the defect is from the nearest of that site and its H. r²SCAN and LAK are meta-GGAs, and HSE06 is a screened hybrid. A shift is a core electron's binding energy, as XPS sees it, less its element's mean in the perfect cell. An initial-state shift has no hole, and is that of the depth of r²SCAN's 1s level, for the metals too. A shift with the hole comes from the cost in total energy of taking an electron from one atom's O 1s, In 3d, Ga 2p or Zn 2p shell and out of the cell, while the valence electrons relax, without spin, and the atoms and the other core electrons are held. That cost less the 1s level's depth is set against its mean over eight O, or two atoms of that metal, drawn at random from the perfect cell, and the difference is added to the initial-state shift. A defect's cell is aligned with the perfect one on the levels of the half of the atoms that lie furthest from the defect. The atoms described are any hydroxyl's O, the nearest metal to any H on metal and, where electrons are trapped, the nearby metal or pair of metals whose spheres gain most s electrons in r²SCAN. Beside an H, those must also match the metals that hold the electrons in our DFT code. If that leaves no O or no metal, the most changed one is added, which is that within 4 Å whose 1s level the defect moves most, up or down. In, Ga and Zn count as bonded to O within 2.65, 2.35 and 2.5 Å, and to H within 2.45, 2.2 and 2.25, and H to O within 1.3.", "film's_making": "The film is modelled by 8 cubic, periodic and stoichiometric cells of 180 atoms, with no surface and no hydrogen of their own. A learned potential cooled each from a melt, at 10 K/ps from 1,900 to 700 K, at no pressure. r²SCAN relaxed the cells to zero pressure, though a cube keeps a shear stress of about 1 GPa, and aged them: it put a vacancy (neutral, and +2) or a proton at each O, or a hydride beside each metal atom, relaxed, undid that and relaxed again, and kept any form that was over 0.04 eV lower with no O–O or metal–metal bond. A wider search can still find lower ones. A sputtered or ALD film isn't made so, and its structure may differ.", "known_errors": "An initial-state shift can have the wrong sign beside a defect: in our first 450 or so defects, r²SCAN's hole added 0.4 to 1.0 eV at a hydroxyl, and took 0.3 to 1.0 eV from a metal with trapped electrons, 0.2 ± 0.1 from a hydride's metal and 0.1 ± 0.2 from an O beside a vacancy. Beside a charged defect that was alone, with no free carriers, the shifts would be roughly 0.2 eV higher for each positive charge and lower for each negative one, which can be 100% of them, and that isn't added. The few drawn atoms leave the zero of the shifts with a hole unsure by about 0.04 eV, or 8% of a shift of 0.5 eV. In five defects' cells, a cutoff of 600 eV or four k-points moved r²SCAN's shifts by at most 0.01 eV, or 2% of their mean size. Between gases, such shifts were within about 5% of those of PySCF with all electrons, though each metal had only two or three gases. No larger cell was tried, and no second code has repeated a film.", "lab_check": "Against hydroxyls' measured O 1s shifts in eight crystalline hydroxides and oxyhydroxides, r²SCAN's were 14% (0.16 eV) off on average, mostly too small, which passes our bar of 25%. LAK's and HSE06's were 12% off. In amorphous InGaZnO₄, ZnGa₂O₄ and ZnAl₂O₄, seven separations of O 1s from a metal's line, less the same in that metal's own oxide, were 92% (0.23 eV) off in r²SCAN, which misses that bar, though the sources themselves scatter by 0.1 to 0.3 eV. The shifts of metal–metal bonds in GaSe and InSe had the right sign and were 33% too small, but are too few for a test. No shift at a vacancy or a hydride was checked.", "series": "XPS shifts: single H atoms in oxygen vacancies in amorphous Ga₂O₃", "cell": {"name": "cell 8, site 129", "atoms_with_no_defect": "Ga72 O108", "side_Å": 12.96, "film's_density_g/cm³": 5.26}, "charge": "+1", "hydrogen_is": "H on metal", "metals_about_the_vacant_site_in_the_perfect_film": "Ga3", "atoms_within_4_Å_of_the_defect_or_described_below,_by_their_numbers_in_this_cell,_xyz_in_Å": "the vacant site: -0.11 -0.31 0.21; H 179: 0.00 0.00 0.00; Ga 38: 1.07 1.02 -0.60; Ga 16: -0.03 -1.85 -1.10; O 79: 0.66 -2.34 0.58; Ga 32: -0.09 -1.50 2.07; O 104: -0.72 0.22 2.53; O 151: -1.54 2.11 0.55; O 99: -1.85 -1.47 -1.49; O 140: 1.29 -1.09 -2.09; O 73: 0.44 1.46 -2.31; O 128: 2.78 0.44 -0.60; O 112: 1.27 2.58 0.48; Ga 69: -2.28 1.04 1.91; O 160: -3.19 -0.08 0.81; Ga 43: -3.12 -0.22 -1.06; Ga 0: -0.24 3.11 1.37; O 134: 1.30 -1.25 3.19; O 126: -1.39 -2.73 2.41; Ga 3: 0.76 0.85 3.58; Ga 46: 1.11 0.07 -3.61; Ga 51: 3.19 -1.09 -1.75; O 101: -0.42 -3.53 -1.85; O 171: -3.11 1.44 -1.84; Ga 50: 2.25 -3.40 0.59; O 137: 2.46 1.25 2.85", "atoms": [{"line": "O 1s of atom 79", "is": "the most changed O within 4 Å", "neighbours_(and_how_many_O_each_metal_has)": "Ga at 1.87 Å (4 O), Ga at 1.88 Å (4 O), Ga at 1.91 Å (4 O)", "from_the_defect_Å": 2.2, "in_the_perfect_film": "Ga at 1.82 Å (4 O), Ga at 1.93 Å (5 O), Ga at 1.95 Å (5 O)", "moved_from_there_Å": 0.35, "initial-state_shift_in_r²SCAN_eV": 0.85, "of_which_the_change_from_the_perfect_film_eV": 1.12, "shift_with_the_hole_eV": {"r²SCAN": 0.85, "LAK": 0.87, "HSE06": 0.9}}, {"line": "Ga 2p of atom 38", "is": "the nearest metal to an H on metal", "neighbours": "O at 1.81, 1.87 and 1.90 Å; H at 1.59 Å; nearest metal Ga at 3.12 Å", "from_the_defect_Å": 1.59, "in_the_perfect_film": "O at 1.82, 1.85, 1.87 and 1.89 Å; nearest metal Ga at 3.05 Å", "moved_from_there_Å": 0.13, "initial-state_shift_in_r²SCAN_eV": 0.19, "of_which_the_change_from_the_perfect_film_eV": 0.19, "shift_with_the_hole_eV": {"r²SCAN": 0.01, "LAK": 0.02, "HSE06": 0.0}}], "other_atoms_within_4_Å": {"columns": "the atom (and its neighbours), its distance from the defect in Å, its initial-state shift in r²SCAN, and the change in that from the perfect film, in eV", "rows": ["Ga 16 (4 O and 1 H, was 5 O) 2.02 0.58 0.69", "Ga 32 (4 O, was 5 O) 2.20 0.51 0.71", "O 104 (Ga3) 2.45 0.90 0.76", "O 151 (Ga3) 2.67 0.56 0.10", "O 99 (Ga3) 2.69 0.77 0.52", "O 140 (Ga3) 2.69 0.08 0.32", "O 73 (Ga3) 2.77 0.44 0.04", "O 128 (Ga3) 2.88 -0.53 0.08", "O 112 (Ga3) 2.91 0.68 0.03", "Ga 69 (4 O) 3.07 0.43 0.22", "O 160 (Ga3) 3.14 0.26 0.12", "Ga 43 (4 O) 3.27 0.45 0.16", "Ga 0 (4 O) 3.41 0.26 0.05", "O 134 (Ga3) 3.42 0.07 0.23", "O 126 (Ga3) 3.51 0.62 0.40", "Ga 3 (5 O) 3.66 0.30 0.14", "Ga 46 (5 O) 3.77 0.41 0.04", "Ga 51 (6 O) 3.80 -0.27 0.07", "O 101 (Ga3) 3.83 0.51 0.33", "O 171 (Ga3) 3.89 0.43 0.10", "Ga 50 (4 O) 3.90 0.41 0.47", "O 137 (Ga3) 3.96 0.29 0.10"]}, "initial-state_shifts_in_r²SCAN_of_the_cell's_107_O": {"mean_change_from_the_perfect_film_of_the_14_within_4_Å_eV": 0.3, "greatest_eV": {"here": 0.9, "at_the_same_sites_in_the_perfect_film": 0.71}, "number_over_+0.8_eV": {"here": 2, "at_the_same_sites_in_the_perfect_film": 0}}, "rough_addition_to_the_shifts_beside_the_defect_if_it_were_alone,_with_no_background_or_free_carriers,_as_a_point_charge_in_the_film's_calculated_static_permittivity_eV": 0.23, "mean_seconds_for_one_hole_on_16_vCPUs,_with_the_last_two_starting_from_r²SCAN's_orbitals": {"the start in PBEsol": 346, "r²SCAN": 431, "LAK": 470, "HSE06": 3168}, "run_times": ["r²SCAN ground state, with core levels and field gradients, in VASP, 2 runs (180 atoms): 736 to 817 s each on 16 vCPUs (AMD EPYC).", "single points with a core hole in r²SCAN, then LAK, then HSE06, in VASP, 2 runs (180 atoms): 3,618 to 5,217 s each on 16 vCPUs (AMD EPYC).", "LAK ground state, with core levels and field gradients, in VASP (180 atoms): 468 s on 16 vCPUs (AMD EPYC).", "HSE06 ground state, with core levels and field gradients, in VASP (180 atoms): 2,654 s on 16 vCPUs (AMD EPYC)."]}